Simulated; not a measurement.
{"formula": "ScPt2Sn", "space_group": "Fm-3m", "property": "surface energy and work function", "of": {"face": "(1 1 1)", "termination": "half a plane of Sn, with Pt at 0.95 Å beneath it as cut"}, "method": {"name": "r²SCAN on a slab", "program": "dft", "known_error": "In our r²SCAN tests, work functions were 0.2 eV too low on average and up to 0.7 (37 faces of 16 crystals), and five elements' mean surface energies within 21% of measurement; compounds' are untested."}, "notes": ["The surface stress is rough: in our test on one face of a metal, it went from 0.8 to 1.9 N/m with the mesh and the thickness.", "The cut leaves half of one plane on each side, and a face that ends in a whole plane can have very different values.", "The cut breaks 21.4 Pt–Sn (2.84 Å), 16.1 Pt–Pt (3.28 Å), 16.1 Sc–Sn (3.28 Å) and 10.7 Sc–Pt (2.84 Å) bonds per nm², for the two new faces together.", "The slab is bare and stoichiometric. A learned potential (PET-OMat) chose its cut and starting positions, from which r²SCAN relaxed it, with its middle held. A reconstruction may have been missed, and no other thickness was tried.", "The values leave out spin–orbit coupling.", "The remaining notes are on the crystal's structure and ground state.", "A real form can lie above another if it is made at high pressure or temperature. DFT can also misrank two forms, as r²SCAN puts rutile above anatase, and hcp Co above bcc."], "caution": "The crystal's structure or ground state is in some doubt; see the notes after the results.", "structure": {"cell": {"a": 6.569}, "sites": [["Sc", "4a", 0, 0, 0], ["Pt", "8c", 0.25, 0.25, 0.25], ["Sn", "4b", 0.5, 0.5, 0.5]], "relaxed_in": "r²SCAN", "starting_structure": "a measured one from the Crystallography Open Database", "slab": {"atoms": 32, "thickness_A": 15.2, "surface_cell": {"a": 4.65, "b": 8.05, "gamma": 90.0}}}, "values": {"surface_energy_J_per_m2": 1.03, "work_function_eV": 4.65, "tensile_surface_stress_averaged_over_directions_N_per_m": 1.9, "outer_atoms_move_out_from_slab_middle_A": {"Sn": -0.14}}, "ground_state": {"method": "r²SCAN", "program": "dft", "energy_above_hull_meV_per_atom": 97, "magnetic_order": "none"}, "notes_on_the_results": {"notes": ["The remaining notes are on the crystal's structure and ground state.", "Another structure of this formula, one built by analogy with a form of YPt₂Sn, in space group P6_3/mmc, lies 81 meV per atom below the crystal."]}, "run_times": {"this_property": ["The learned potential PET-OMat, first guess at the structure, which DFT may not use (4 atoms): 8 s on 4 vCPUs (AMD EPYC).", "The learned potential PET-OMat, screening and relaxations of candidate slabs, 3 runs (at most 112 atoms): from 51 s (1 face) to 1.9 min (8 faces) on 16 vCPUs (AMD EPYC), summing to 3.6 min.", "r²SCAN relaxation in a fixed cell, 3 runs (cell with vacuum): from 28 s (20 atoms, 64 k-points, 6 steps) to 41 s (32 atoms, 40 k-points, 6 steps) on 16 vCPUs (AMD EPYC), summing to 99 s.", "r²SCAN single point, 4 runs: from 29 s (32 atoms, 84 k-points, cell with vacuum) to 33 s (28 atoms, 108 k-points, cell with vacuum) on 16 vCPUs (AMD EPYC), summing to 2.0 min.", "r²SCAN single point, 2 runs (4 atoms): 28 s (2,880 k-points) and 62 s (3,024 k-points) on 4 vCPUs (AMD EPYC).", "Together these used 2.1 vCPU-hours.", "These runs were for 3 cuts of its faces together."]}}